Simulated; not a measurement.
{"formula": "TiRhAu", "space_group": "Imm2", "property": "optical response and colour of a metal", "method": {"name": "r²SCAN", "program": "dft", "known_error": "In our tests on 21 metals, its reflectance near 633 nm missed the measured one by 4 percentage points in the median, but by 19 to 28 in copper, TiN and AuAl₂, and in an earlier test by 38 in VN."}, "notes": ["The spectrum is that of independent particles, without local fields or spin–orbit coupling. The free electrons' damping isn't calculated, but taken as 0.1 eV. The transitions between bands are smeared by 0.1 eV, and their lifetimes, which would smooth peaks and dips, are left out.", "A reflectance is a flat surface's at normal incidence, and the colour is that of its mirror reflection in daylight. They and ε are means over polarisations. The film is free-standing and has that mean ε, and the sunlight is AM1.5G. The sphere is far smaller than the wavelength, and a value for a range is a mean over photon energy.", "r²SCAN puts the filled d bands of Au too high, so any transitions from them begin too low, in a true metal by some tenths of an eV.", "The lowest plasmon is taken as the first energy at which ε₁ rises through zero with an ε₂ under 2, or under 5 if that zero is sharp. The strongest peak of energy loss can lie far higher. Over 8 eV ε₁ often grazes zero, so the plasmon can be many eV wide, and another zero could have counted. Its energy hasn't been tested against measurement."], "structure": {"cell": {"a": 3.093, "b": 3.399, "c": 8.94}, "sites": [["Ti", "2a", 0, 0, 0], ["Rh", "2a", 0, 0, 0.3677], ["Au", "2a", 0, 0, 0.6781]], "relaxed_in": "r²SCAN", "starting_structure": "a calculated one from the Alexandria database"}, "values": {"unscreened_plasma_energy_of_free_electrons_eV": 3.7, "least_unscreened_plasma_energy_over_polarisations_eV": 3.02, "polarisation_of_plasmon_and_onset": "along b", "lowest_plasmon_eV": 11.36, "interband_onset_eV": null, "reflectance_percent": {"450 nm": 58, "550 nm": 56, "633 nm": 52, "650 nm": 52}, "permittivity_at_633_nm": {"ε1": 19, "ε2": 24}, "interband_ε2": {"0.5 eV": 40, "0.75 eV": 34, "1 eV": 24, "1.25 eV": 14, "1.5 eV": 13, "2 eV": 24, "3 eV": 26, "5 eV": 10}, "colour_CIELAB": {"L*": 79, "a*": -2, "b*": -3, "C*": 3}, "sunlight_absorbed_by_an_opaque_piece_percent": 46, "daylight_through_a_10_nm_film_percent": 14, "width_of_hyperbolic_range_eV": 0.0, "absorption_of_a_small_sphere_in_water_um2_per_um3": {"400 to 700 nm": 7.6, "700 to 1350 nm": 4.4}, "mean_interband_ε2_from_800_to_2500_nm": 24}, "ground_state": {"method": "r²SCAN", "program": "dft", "energy_above_hull_meV_per_atom": 26, "magnetic_order": "none"}, "notes_on_the_results": {"notes": ["The free electrons' plasma energy is 3.70 eV (3.0 along a, 4.7 along b and 3.2 along c). The plasmon is given for light polarised along b, where the crystal conducts best. That polarisation's ε₁ first rises through zero at 1.31 eV, but with an ε₂ of 9.0 that is too damped to count as a plasmon. The lowest zero that is sharp, or has little loss, is the plasmon at 11.36 eV.", "Up to 8 eV, the mean ε₂ of the transitions between bands has local peaks of 39 at 0.6 eV and 31 at 2.4 eV. For light polarised along b, the ε₂ of the transitions between bands is already over 1 at 0.3 eV, the lowest energy that is looked at, so no onset is given. A clear window, in which it stays under 1 just above the plasmon, is looked for only where the plasmon lies under 5 eV.", "At 633 nm, depending on the polarisation, it reflects 53% along a, 48% along b and 55% along c, a contrast of 6 points by the unrounded values.", "Between 0.5 and 5 eV, a small sphere of it in water absorbs with its most prominent peak at 1.28 eV, where its cross-section for each volume is 6.9 μm² per μm³ and ε is −1.9 + 9.6i for the polarisation that absorbs most. By 5 eV that cross-section has risen further, to 49. The sphere's plasmon needs ε₁ near −3.5 and a small ε₂.", "From 0.40 eV to 1.31 eV, ε₁ is negative for one polarisation and positive for another, and that is the widest of several such stretches. But to count as hyperbolic it has to be larger in size than ε₂ in both, and no such range is 0.05 eV wide. Within that stretch it comes nearest at 0.70 eV, where ε is 33 + 42i along a, −39 + 50i along b and 7.4 + 23i along c."]}, "run_times": {"this_property": ["r²SCAN single point with independent-particle optics (3 atoms, 1,536 k-points, 768-point k-mesh for the optics, 50 bands, k·p interpolation between the k-points): 41 s on 4 vCPUs (AMD EPYC)."]}}